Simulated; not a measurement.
{"property": "capture of carriers at a defect's level", "host": "α-Al₂O₃", "formula": "Al2O3", "space_group": "R-3c", "defect": "C on a site of Al next to Si on a site of Al", "symbol": "C_Al–Si_Al", "level": "(0/-1)", "method": "Every value is calculated by DFT, and not measured, in our plane-wave PAW DFT code. Each is under its method's name: the screened hybrid HSE06; DD-r²SCAN, which is r²SCAN with a share of 1/ε∞ = 0.322 of unscreened exact exchange; the middle-range hybrid HISS; or plain r²SCAN, whose gap is too narrow. The cell has 190 sites, on r²SCAN's lattice, with one mean-value k-point and smooth cutoffs centred on 510 eV (HSE06 and HISS) and 540 eV (DD-r²SCAN and r²SCAN). Each charge's start came from a search of many sites, shapes and spins in r²SCAN and HSE06, on an earlier build. HSE06 relaxed those starts. To find two states that a downhill path joins, one charge's structure is then given the other charge and relaxed. Each method relaxed both states at those spins, and followed each along the line through the minima, with closed shells kept unpolarised. Lower electronic states were searched for at both minima's structures, and not at the other points. The points take a looser SCF tolerance than the default, which moved a test's energy by under 0.2 meV. Where the carrier leaves its orbital on the defect, the difference of the two curves is extended as a straight line. Levels have Kumagai and Oba's correction (Phys. Rev. B 89, 195205), and count from that method's own band edges. The ions beyond the cell are added, as a second vibration that a point charge displaces, to the relaxation energies, Huang–Rhys factors, light, barriers and cross-sections. Cross-sections follow Alkauskas, Yan and Van de Walle (Phys. Rev. B 90, 075202), on each method's anharmonic curves. All take HSE06's electron–phonon coupling with the bands within 26 meV of the edge, uncorrected for the cell's charge, and a point charge's Sommerfeld factor at HSE06's harmonic mean mass. That analysis is by our own code. There is no spin–orbit coupling, dispersion term, vibrational entropy or narrowing of the gap by vibrations.", "lab_check": {"result": "This kind missed most of the marks that were set before it was compared with measurements. Only its levels passed. The figures are HSE06's, mostly for Si, Ge and GaN, and no gate oxide or silicon nitride was checked.", "levels": "Passed in HSE06 and DD-r²SCAN, and missed in the other two. 55 of 57 were found, and missed by 0.13 eV on average (10% of the gap), and by up to 0.67. DD-r²SCAN's missed by 0.13, HISS's by 0.18 and r²SCAN's by 0.28. Differences within a host missed by 0.14 eV, which is 90% of their mean size, though those over 0.2 eV had the right sign in 93% of pairs. The only three in oxides (Ga₂O₃ and ZnO) were all about 0.4 eV too shallow (34 to 71% of their depth). HSE06's gaps of GaN and AlN are 8% too narrow, and the other hybrids' 5 to 16% too wide. Oxides' gaps may be further off.", "relaxation_energies": "Missed. 20 were too large by 0.17 eV on average (53% of the measured mean), as an offset and not a factor, and the other hybrids' were larger still. In GaN about 0.07 eV of that comes from how the measured ones are defined. Changes within a host were good to 28%, and those over 0.1 eV had the right sign in 96% of pairs. Ten phonon energies were 37% too low, largely as they leave out the ions beyond the cell.", "light": "Missed. All 16 energies were too low, by 0.45 eV on average (17%; DD-r²SCAN's missed by 12% and HISS's by 11%) and by up to 1.3 in ZnO, though changes over 0.2 eV within a host all had the right sign. Ten widths in GaN were within 11% on average, but their order was unreliable.", "cross_sections": "Missed badly. 30 of 44 got a value. The 16 that release under three times their relaxation energy were off by a median factor of 10, and by up to 10⁵. The other 14 were off by a median factor of about 6,000, and by up to 10¹⁰ or more, nearly all too low, as were all 7 at attractive centres.", "barriers": "Missed. The cross-sections' own had a value for only 11, which missed by 0.02 eV on average, or as much as their size. Of the 16 classical barriers on the curves, 8 were under 0.1 eV, and the rest were 0.12 to 2.3 eV. So a high barrier or a small cross-section here doesn't show that the real capture is slow."}, "known_error": "A random sample, of 69 levels of 25 defects, was repeated in HSE06 in a cell about twice as large, at one k-point. In gaps over 2 eV the levels moved by 0.3% of the gap on average, the relaxation energies by 1.5% of their mean and the barriers by 5% of theirs. In narrower gaps those were 1.3%, 7% and 27%, the last mostly in a few cases. Cross-sections typically moved under twofold, but at worst by over 10⁵ (in Ge). By the later, fuller set of those repeats, about one in nine distances between the minima, and one in seven Huang–Rhys factors, moved by 10% or more. Searching 26 crossings in all coordinates changed their barriers by about 20% of their mean, and lowered 5 by over 0.1 eV. In a small cell, VASP's HSE06 repeated 172 sums of the two relaxation energies to 0.3% of their mean in the wider gaps, and to 0.5% in the narrower. In one more it ended in another electronic state, and was 55% higher. A barrier that rests on an extended curve is rough. Searching 61 defects again, with three times the random moves, found a lower state at 7 of their 183 stable charges (4%).", "definitions": "Q is the mass-weighted distance along the straight line from the higher charge's minimum (x = 0) to the lower's (x = 1). A charge's relaxation energy is its energy at the other's structure above its own minimum. Its phonon energy is from the cell's curvature along Q about that minimum, and its Huang–Rhys factor counts the phonons in its relaxation. A barrier on the curves is the least classical energy at which the two states meet, with the carrier at its band's edge. Tunnelling or a crossing off the line can make a real activation energy far lower, and a repulsive centre's field adds to it. Marcus's is (released − λ)²/4λ, for the mean relaxation energy λ, where the two are within twofold. A capture is inverted if it releases more than the final charge's relaxation energy. Light's energies are vertical ones, between the level and that band's edge. They're given where they lie in the gap and both charges keep the carrier on the defect, and don't show that it glows. A width is at half height, for a Gaussian. It takes one vibration along the line for all those in the cell, and so is narrower than they would give wherever soft and stiff ones both take part. A cross-section is for direct capture by many phonons alone, into one final structure, and is the coefficient over √(3kT/m), with the density-of-states mass. It leaves out capture through excited or hydrogen-like states, other vibrations, Auger capture and light, so a real one can be far larger. The carrier is taken to be in its band, though many oxides trap holes by themselves. A host's atom between the sites, with an empty site beside it, has sometimes just swung aside by about 1 Å, with its bonds whole. A small v is a vacancy.", "notes_with_values_in_HSE06_unless_they_name_another_method": ["Some of these results are doubtful; see the notes after them."], "band_gap_eV": {"HSE06": 8.11, "DD-r²SCAN": 10.15, "HISS": 9.45, "r²SCAN": 7.15}, "level_above_valence_band_eV": {"HSE06": 5.43, "DD-r²SCAN": 6.24, "HISS": 5.99, "r²SCAN": 4.45}, "distance_between_the_minima_u½Å": {"HSE06": 3.56, "DD-r²SCAN": 3.65, "HISS": 3.65, "r²SCAN": 3.48}, "longest_move_of_an_atom_Å": {"HSE06": 0.57, "DD-r²SCAN": 0.59, "HISS": 0.59, "r²SCAN": 0.56}, "part_of_each_relaxation_energy_from_ions_beyond_the_cell_eV": 0.39, "states": [{"charge": 0, "net_spin_μB": 0, "structure_in_HSE06": "One C lies 0.62 Å from a 6-fold site of Al, with 3 O at 1.45 Å and 1 Si at 1.82 Å. One Si lies between the sites, with 3 O at 1.61 Å and 1 C at 1.82 Å. A 6-fold site of Al is empty, 3.27 Å from the C and 1.45 Å from the Si. Those two atoms are 1.82 Å apart.", "relaxation_energy_eV": {"HSE06": 2.62, "DD-r²SCAN": 2.7, "HISS": 2.78, "r²SCAN": 2.43}, "phonon_energy_meV": {"HSE06": 73, "DD-r²SCAN": 74, "HISS": 77, "r²SCAN": 68}, "Huang_Rhys_factor": {"HSE06": 34.0, "DD-r²SCAN": 35.0, "HISS": 35.0, "r²SCAN": 34.0}}, {"charge": -1, "net_spin_μB": 1, "structure_in_HSE06": "One C lies 0.77 Å from a 6-fold site of Al, with 2 O at 1.40 to 1.43 Å and 1 Si at 1.79 Å. One Si lies between the sites, with 3 O at 1.60 to 1.63 Å and 1 C at 1.79 Å. A 6-fold site of Al is empty, 3.36 Å from the C and 1.58 Å from the Si. Those two atoms are 1.79 Å apart.", "relaxation_is_a_rough_one_from_an_extended_curve_in": "HSE06, DD-r²SCAN, HISS and r²SCAN", "relaxation_energy_eV": {"HSE06": 4.67, "DD-r²SCAN": 5.43, "HISS": 5.47, "r²SCAN": 4.48}, "phonon_energy_meV": {"HSE06": 53, "DD-r²SCAN": 55, "HISS": 55, "r²SCAN": 53}, "Huang_Rhys_factor": {"HSE06": 84.0, "DD-r²SCAN": 96.0, "HISS": 96.0, "r²SCAN": 80.0}}], "electron_capture": {"reaction": "C_Al–Si_Al(0) + e⁻ → C_Al–Si_Al(-1)", "centre": "neutral", "energy_released_eV": {"HSE06": 2.69, "DD-r²SCAN": 3.91, "HISS": 3.45, "r²SCAN": 2.7}, "barrier_rests_on_an_extended_curve_in": "HSE06, DD-r²SCAN and r²SCAN", "barrier_on_the_curves_eV": {"HSE06": "0.1 to 0.3, by where the extension begins", "r²SCAN": "0.1 to 0.2, by where the extension begins"}, "Marcus's_barrier_eV": {"HSE06": 0.06, "HISS": 0.03, "r²SCAN": 0.04}, "absorbed_light_that_frees_the_carrier_eV": {"HSE06": 5.31, "DD-r²SCAN": 6.62, "HISS": 6.24, "r²SCAN": 5.13}, "direct_multiphonon_cross_section_at_300_K_cm²": {"DD-r²SCAN": 1.1e-16, "HISS": 4.4e-18}, "its_range_among_the_hybrids_in_decades": 1.4, "in_HSE06": {"coupling_eV_per_u½Å": 0.028, "coupling_taken_at": "C_Al–Si_Al(-1)", "Sommerfeld_factor_at_300_K": 1.0}}, "hole_capture": {"reaction": "C_Al–Si_Al(-1) + h⁺ → C_Al–Si_Al(0)", "centre": "attractive", "energy_released_eV": {"HSE06": 5.43, "DD-r²SCAN": 6.24, "HISS": 5.99, "r²SCAN": 4.45}, "barrier_on_the_curves_eV": {"HSE06": "not found, as the level stops moving", "DD-r²SCAN": "not found, as the level stops moving", "HISS": "not found, as the level stops moving", "r²SCAN": "not found, as the level stops moving"}, "Marcus's_barrier_eV": {"HSE06": 0.22, "HISS": 0.21, "r²SCAN": 0.07}, "emitted_light_eV": {"HSE06": 2.81, "DD-r²SCAN": 3.53, "HISS": 3.21, "r²SCAN": 2.02}, "its_width_at_0_K_eV": {"HSE06": 0.63, "DD-r²SCAN": 0.63, "HISS": 0.63, "r²SCAN": 0.63}, "no_cross_section": "The curves give none."}, "agreement_between_methods": {"the_level_lies": {"in the gap's upper half": "HSE06, DD-r²SCAN, HISS and r²SCAN"}, "the_electron's_capture_is": {"not inverted": "HSE06, DD-r²SCAN, HISS and r²SCAN"}, "the_hole's_capture_is": {"inverted": "HSE06, DD-r²SCAN, HISS and r²SCAN"}, "range_of_λ_among_the_hybrids_as_percent_of_its_mean": 12}, "atoms_in_HSE06": {"orbital_that_takes_the_carrier": "By Löwdin's projections at x = 0.4 and one k-point, which can make like atoms differ, it has 53% on C1 (mostly p) and 24% on O1 (mostly p), and 1% on the half of the atoms that is furthest from the defect.", "bonds_and_near_distances_that_change_most_Å_from_0_to_-1": ["O1–C1 1.445 → 2.290", "Al2–O1 2.263 → 1.844", "Al4–O1 2.072 → 1.838", "Al1–O3 2.262 → 2.075", "Al3–O1 1.931 → 1.762", "Al5–O3 2.072 → 1.925"], "columns": "atom | place at x = 0, in Å from the defect's middle | move to x = 1, in Å | moments at x = 0 and 1, in μB | Bader charges likewise", "nearest_atoms": ["C1 | 0.00 0.00 1.70 | -0.14 -0.30 0.07 | 0.00 0.58 | 0.80 0.32", "Si1 | 0.00 0.00 -0.12 | -0.01 0.00 0.14 | 0.00 0.03 | 3.26 3.25", "O1 | 0.64 1.24 2.07 | 0.21 0.52 -0.12 | 0.00 0.10 | -1.41 -1.66", "O2 | 0.76 -1.17 2.07 | -0.07 -0.22 -0.01 | 0.00 0.10 | -1.41 -1.45", "O3 | -1.40 -0.07 2.07 | -0.15 -0.19 -0.02 | 0.00 0.08 | -1.41 -1.47", "O4 | 1.59 -0.06 -0.34 | -0.03 0.01 0.05 | 0.00 0.00 | -1.70 -1.71", "O5 | -0.84 -1.35 -0.34 | -0.02 0.01 -0.02 | 0.00 0.02 | -1.70 -1.70", "O6 | -0.75 1.41 -0.35 | 0.00 -0.01 0.06 | 0.00 0.00 | -1.70 -1.71", "O7 | -1.81 0.16 -2.47 | 0.00 0.00 -0.01 | 0.00 0.00 | -1.69 -1.70", "O8 | 0.77 -1.65 -2.47 | 0.00 0.00 -0.01 | 0.00 0.00 | -1.69 -1.70", "O9 | 1.04 1.49 -2.47 | 0.00 0.00 0.00 | 0.00 0.00 | -1.69 -1.70", "Al1 | -2.42 -1.43 0.59 | -0.01 -0.02 0.02 | 0.00 0.01 | 2.58 2.58", "Al2 | -0.03 2.82 0.59 | 0.07 -0.02 0.07 | 0.00 0.00 | 2.59 2.59", "Al3 | 2.41 1.34 2.82 | -0.04 0.06 -0.07 | 0.00 0.01 | 2.59 2.59", "Al4 | -0.02 2.76 3.32 | 0.07 0.02 -0.06 | 0.00 0.01 | 2.59 2.58", "Al5 | -2.38 -1.40 3.32 | -0.03 -0.02 0.00 | 0.00 0.01 | 2.58 2.58"]}, "curves_in_HSE06": {"columns": "x | Q in u½Å | the cell's energy in eV above its own minimum, of C_Al–Si_Al(0) | of C_Al–Si_Al(-1). Brackets mark a point that the curve leaves out, as one charge's electrons are changing their state there or before it, and a dash one that wasn't obtained.", "points": ["-0.42 | -1.51 | 2.660 | (5.686)", "-0.34 | -1.20 | 1.449 | (4.480)", "-0.24 | -0.86 | 0.627 | (3.660)", "-0.17 | -0.62 | 0.296 | (3.329)", "0.00 | 0.00 | 0.000 | (3.014)", "0.20 | 0.71 | 0.217 | (2.854)", "0.40 | 1.42 | 0.653 | 1.653", "0.60 | 2.14 | 1.144 | 0.707", "0.80 | 2.85 | 1.657 | 0.172", "1.00 | 3.56 | 2.227 | 0.000", "1.18 | 4.20 | 2.835 | 0.137", "1.38 | 4.90 | 3.655 | 0.602", "1.57 | 5.59 | 4.689 | 1.403", "1.78 | 6.32 | 6.039 | 2.601"]}, "host_crystal": {"primitive_cell_Å": ["-4.7596 0.0000 0.0000", "2.3798 -4.1219 0.0000", "-2.3798 1.3740 4.3321"], "supercell_matrix": [[-2, -3, -1], [0, 2, -1], [3, 0, -1]], "nearest_image_Å": 12.7, "means_over_directions_in_r²SCAN": {"optical_permittivity": 3.1, "static_permittivity": 10.1, "mean_longitudinal_optical_phonon_meV": 108}, "masses_of_one_band_and_valley_in_HSE06": {"electron": {"density_of_states": 0.38, "harmonic_mean": 0.38}, "hole": {"density_of_states": 2.1, "harmonic_mean": 0.9}}}, "notes_on_the_results": {"notes_with_values_in_HSE06_unless_they_name_another_method": ["This C_Al–Si_Al(0) lies 0.15 eV above the lowest that was found at that charge, and so is metastable. The level between the two charges' lowest states is at 5.57 eV from the valence band's edge.", "In C_Al–Si_Al(0), Si has left its site.", "In C_Al–Si_Al(-1), Si has left its site.", "In HSE06, DD-r²SCAN, HISS and r²SCAN the level stops moving along the line before it reaches the valence band. An excited state, which an extended curve may follow, or other motions could still take it there, so this doesn't show that holes are captured slowly."]}, "run_times": ["HSE06 relaxation and search for lower electronic states in our DFT code, 4 runs (190 atoms): 20 to 24 s each on one H100.", "HSE06 in our DFT code: both charges' relaxations, the points of both curves, and the searches for lower electronic states (190 atoms): 159 s on one H100.", "HSE06 relaxation of the perfect supercell, and band edges in the primitive cell, in our DFT code (190 atoms): 22 s on one H200.", "HSE06 electron–phonon couplings with the band edges in our DFT code (190 atoms): 93 s on one H100.", "DD-r²SCAN in our DFT code: both charges' relaxations, the points of both curves, and the searches for lower electronic states (190 atoms): 217 s on one H100.", "DD-r²SCAN relaxation of the perfect supercell, and band edges in the primitive cell, in our DFT code (190 atoms): 14 s on one H200.", "HISS in our DFT code: both charges' relaxations, the points of both curves, and the searches for lower electronic states (190 atoms): 265 s on one H100.", "HISS relaxation of the perfect supercell, and band edges in the primitive cell, in our DFT code (190 atoms): 28 s on one H200.", "r²SCAN in our DFT code: both charges' relaxations, the points of both curves, and the searches for lower electronic states (190 atoms): 590 s on 32 vCPUs (Intel Xeon 6975P-C).", "r²SCAN relaxation of the perfect supercell, and band edges in the primitive cell, in our DFT code (190 atoms): 12 s on 32 vCPUs (AMD EPYC)."]}